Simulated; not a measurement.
{"formula": "Fe3B4", "space_group": "Immm", "property": "electric field gradients and quadrupole couplings", "method": {"name": "r²SCAN", "program": "dft", "known_error": "In our tests on 74 crystals, none a known magnet or with a U, 83 quadrupole couplings lay typically 10% from the measured ones, but small ones can be far off, and in four salts with nearly degenerate d orbitals Fe's Mössbauer splittings were mostly 1.6 to 3 times too large."}, "notes": ["The gradients are for atoms at rest. Vzz is the tensor's principal value of largest size. A coupling is the size of eQVzz/h, for the isotope's tabulated quadrupole moment Q (Stone, IAEA, INDC(NDS)-0833, 2021). A site's number counts its element's sites in the structure's order.", "The gradients are those of the magnetic state, whose order, uneven filling of the orbitals or slight distortion can give a site a gradient or an asymmetry that the structure's symmetry forbids. Where it makes a site's atoms differ, the largest is given. An NQR line leaves out the hyperfine field of that order, which would split it.", "The remaining notes are on the crystal's structure and ground state.", "r²SCAN puts the magnetic metals Cr, Fe and Co too low in energy beside many of their compounds, so one that has been made can seem unstable, most of all where that element is among its competing phases.", "r²SCAN can give a metal moments that are too large, or that the real one lacks, and can choose the wrong order."], "caution": "Some of these results are doubtful; see the notes after them.", "structure": {"cell": {"a": 2.909, "b": 2.94, "c": 12.666}, "sites": [["Fe", "2a", 0, 0, 0], ["Fe", "4j", 0.5, 0, 0.316], ["B", "4i", 0, 0, 0.4323], ["B", "4j", 0.5, 0, 0.147]], "relaxed_in": "r²SCAN", "starting_structure": "a calculated one from the Alexandria database"}, "values": {"sites": {"Fe1": {"Vzz_1e21_V_per_m2": -3.4, "asymmetry": 0.86}, "Fe2": {"Vzz_1e21_V_per_m2": -4.36, "asymmetry": 0.16}, "B1": {"Vzz_1e21_V_per_m2": -0.66, "asymmetry": 0.17, "Vzz_axis": "along c (towards a neighbouring B)", "isotope": "11B", "quadrupole_coupling_size_MHz": 0.644, "highest_NQR_line_MHz": 0.323}, "B2": {"Vzz_1e21_V_per_m2": -0.49, "asymmetry": 0.3, "Vzz_axis": "along b", "isotope": "11B", "quadrupole_coupling_size_MHz": 0.483, "highest_NQR_line_MHz": 0.245}}}, "ground_state": {"method": "r²SCAN", "program": "dft", "energy_above_hull_meV_per_atom": 72, "magnetic_order": "antiferromagnetic"}, "notes_on_the_results": {"notes": ["By Löwdin's projections, B1's p orbital along the axis of Vzz holds 0.94 electrons, and the two across it 0.90 each on average; B2's p orbital along the axis of Vzz holds 0.90 electrons, and the two across it 0.92 each on average. These counts move charge from anions to cations, so they compare only between sites with like neighbours, and to about 0.03 electron. In our tests an imbalance of under 0.2 electron followed the gradient poorly.", "At Fe1 and Fe2, a coarser mesh of k-points may change the gradient by up to a quarter, or by 0.04 × 10²¹ V/m² where it is small.", "Where the asymmetry is near 1, Vzz's sign and axis say little."]}, "run_times": {"this_property": ["r²SCAN single point with electric field gradients, 2 runs (14 atoms, spin-polarised): 19 s (840 k-points) and 37 s (1,768 k-points) on 16 vCPUs (AMD EPYC).", "r²SCAN single point (14 atoms, 800 k-points, spin-polarised): 28 s on 16 vCPUs (AMD EPYC).", "Together these used 22 vCPU-minutes."]}}